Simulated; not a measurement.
{"formula": "Sr3MoN4", "space_group": "C2/c", "property": "relaxed structure and formation energy", "method": {"name": "r²SCAN", "program": "dft", "known_error": "On compounds other than oxides and halides in our tests, it missed measured formation enthalpies by 0.06 eV per atom and volumes by 1.6% on average. Its competing phases and elements may have used any of our builds. Put on one zero, their energies agreed within 0.13 meV per atom in nine of ten, but about one magnetic run in fifty ended in another state."}, "notes": ["A learned potential took the relaxation's first steps, and DFT finished it. No distortion of lower symmetry was looked for, except any that an order of spins or orbitals brings, so the crystal may be unstable against one.", "The hull is built from a list of measured and predicted phases of these elements, in the same method. Most of those were relaxed by a learned potential and then loosely by DFT, which in a few left the potential's cell as it was.", "In our tests the cohesive energies of 22 transition metals missed by 0.4 eV per atom on average, and a compound carries its elements' errors in proportion.", "A label such as Sr1 counts that element's sites, in the structure's order.", "The formation energy is relative to fcc Sr (ferromagnetic in r²SCAN, unlike the real metal; the moments lower that metal by about 8 meV per Sr atom), bcc Mo and N₂ molecules.", "The gap in r²SCAN is typically 20 to 30% too narrow, by our tests."], "values": {"formation_energy_eV_per_atom": -1.124, "energy_above_hull_meV_per_atom": 0, "cohesive_energy_eV_per_atom": 4.9, "band_gap_eV": 2.35, "gap_is_direct": true, "least_direct_gap_eV": 2.35, "density_g_per_cm3": 4.58, "volume_Å3_per_atom": 18.79, "magnetic_order": "none", "dimensions_of_bonding": 3, "is_polar": false, "nearest_neighbours_Å": {"Mo–N": 1.85, "Sr–N": 2.48}, "neighbours": {"Sr1": "6 N (2 at 2.59, 2 at 2.64 and 2 at 3.31 Å) and 1 Mo at 3.31 Å", "Sr2": "5 N at 2.52 to 2.86 Å [distorted SrN₅ trigonal bipyramid]", "Sr3 and Sr4": "6 N at 2.48 to 2.92 Å [more N from 3.52 Å]", "Sr5": "7 N (4 at 2.62 to 2.78 and 3 at 3.13 to 3.22 Å)", "Mo1 and Mo2": "4 N at 1.85 to 1.88 Å [MoN₄ tetrahedron, angles 103 to 114°]", "N1": "1 Mo at 1.85 Å and 3 Sr (1 at 2.48, 1 at 2.52 and 1 at 2.59 Å)", "N2": "1 Mo at 1.88 Å and 4 Sr at 2.53 to 2.86 Å", "N3, N5 and N6": "1 Mo at 1.86 to 1.88 Å and 5 Sr (4 at 2.52 to 2.78 and 1 at 3.19 to 3.31 Å)", "N4": "1 Mo at 1.85 Å and 5 Sr at 2.63 to 3.13 Å"}, "shortest_distances_of_other_pairs_Å": {"Sr–Mo": 3.28, "Sr–Sr": 3.41}, "lowest_mixture_of_other_formulas": [{"formula": "Sr5Mo2N7", "space_group": "P-1", "share_of_atoms": 0.875, "formation_energy_eV_per_atom": -1.111, "structure_is_from": "the Materials Project"}, {"formula": "SrN", "space_group": "C2/m", "share_of_atoms": 0.125, "formation_energy_eV_per_atom": -0.679, "structure_is_from": "the Materials Project"}], "energy_above_that_mixture_meV_per_atom": -67}, "measured": ["Measured at an unlisted temperature: a = 17.793 Å, b = 10.295 Å, c = 9.891 Å and β = 97.75° (Zeitschrift für Kristallographie - New Crystal Structures 215, 323, 2000; COD 8101306). The relaxed volume is 0.5% larger. In the measured cell, the relaxed fractional coordinates put every atom within 0.05 Å of its measured place.", "Measured: volume 18.70 Å³/atom (293 K, diffraction)."], "structure": {"cell": {"a": 17.855, "b": 10.307, "c": 9.899, "beta": 98}, "sites": [["Sr", "4e", 0, 0.0136, 0.25], ["Sr", "8f", 0.0219, 0.3392, 0.588], ["Sr", "8f", 0.1537, 0.2344, 0.0998], ["Sr", "8f", 0.1773, 0.1279, 0.4542], ["Sr", "8f", 0.1859, 0.4651, 0.7983], ["Mo", "4e", 0, 0.3346, 0.25], ["Mo", "8f", 0.1758, 0.1479, 0.7882], ["N", "8f", 0.0505, 0.2224, 0.3776], ["N", "8f", 0.065, 0.4335, 0.1568], ["N", "8f", 0.0978, 0.2536, 0.8359], ["N", "8f", 0.1396, 0.0023, 0.6921], ["N", "8f", 0.2348, 0.2468, 0.684], ["N", "8f", 0.2396, 0.0947, 0.9432]], "relaxed_in": "r²SCAN", "before_relaxation": {"source": "a measured one from the Crystallography Open Database", "space_group": "C2/c", "cell": {"a": 17.793, "b": 10.295, "c": 9.891, "beta": 97.75}, "sites": [["Sr", "4e", 0, 0.009, 0.25], ["Sr", "8f", 0.023, 0.339, 0.5877], ["Sr", "8f", 0.1534, 0.2338, 0.0998], ["Sr", "8f", 0.1772, 0.1272, 0.4543], ["Sr", "8f", 0.1855, 0.4674, 0.7998], ["Mo", "4e", 0, 0.3343, 0.25], ["Mo", "8f", 0.1757, 0.1482, 0.7877], ["N", "8f", 0.0509, 0.2211, 0.3761], ["N", "8f", 0.0652, 0.4335, 0.1542], ["N", "8f", 0.0966, 0.2519, 0.836], ["N", "8f", 0.1399, 0.0031, 0.6907], ["N", "8f", 0.2336, 0.2478, 0.6836], ["N", "8f", 0.2407, 0.0959, 0.9432]]}}, "notes_on_the_results": {"notes": ["Through its 5 to 7 N, each Sr shares faces with 0 to 4 Sr and 0 to 1 Mo, edges with 2 to 5 Sr and 1 to 3 Mo, and corners with 6 to 12 Sr and 0 to 3 Mo. Through its 4 N, Mo1 shares edges with 3 Sr, and corners with 8 Sr. Through its 4 N, Mo2 shares a face with 1 Sr, edges with 6 Sr, and corners with 5 Sr.", "Another structure of this formula, a measured one (COD 1534782) in space group Pbca, lies 2 meV per atom above the crystal, which counts as a tie, and its volume is about 2% smaller.", "The relaxed crystal is itself among the listed phases, one from the Materials Project, and the Materials Project or the COD lists a sample in its space group.", "No moments survive from a start with parallel spins.", "The band gap is direct, at Γ."]}, "run_times": {"relaxation_and_ground_state": ["The learned potential PET-MAD, first guess at the structure, which DFT may not use (48 atoms): 17 s on 4 vCPUs (AMD EPYC).", "r²SCAN single point (48 atoms, 18 k-points, spin-polarised): 1.8 min on 4 vCPUs (Intel Xeon Platinum 8375C).", "r²SCAN single point (48 atoms, 48 k-points): 32 s on 16 vCPUs (AMD EPYC).", "r²SCAN relaxation (48 atoms, 18 k-points, 7 steps): 1.8 min on 4 vCPUs (Intel Xeon 6975P-C).", "r²SCAN single point with band energies, 2 runs (48 atoms, 18 k-points): 3 s (bands at 5 k-points) and 4 s (bands at 50 k-points) on one H100 GPU.", "Together these used 24 vCPU-minutes and 7 s of an H100."]}}